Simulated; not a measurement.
{"material": "Im-3m Cr(100) on Pnnm NiSb₂(101)", "family": "joints between two conductors", "design": {"substrate": "NiSb2", "film": "Cr", "fit": 1}, "method": "One abrupt interface between two stoichiometric slabs in vacuum, at 0 K, with the film strained to the substrate. Indices are on the axes of each space group's standard setting. Each crystal was relaxed beforehand in r²SCAN+rVV10 in VASP. The learned potential PET-MAD ranked its faces and endings, and with D3 chose the arrangement, and but for magnetic metals and some other magnets set the film's thinning and inner displacements and each slab's far face, which DFT holds as they are. r²SCAN+rVV10 in our DFT code (PAW, 480 eV, dipole correction) relaxed up to 6 Å on each side of the interface, and the same atoms of each slab alone, for up to three pairs of endings. The values are those of the pair with the highest work of separation less the cost of its two cuts, which is the potential's less what the bare slabs gain in DFT.", "check_against_measurements": {"summary": "The works were compared with published values for 30 pairs. The 6 pairs of solid elements, whose values rest on estimated surface energies, were 0.27 J/m² off (root mean square), but the 24 of a metal on a carbide, nitride or boride, mostly measured as liquid drops and then raised by 28% (the median by which the solid metals' calculated surface energies exceed their liquids' measured surface tensions), were 1.3 J/m² too high on average, and their differences hardly beat predicting none (1.15 against 1.26 J/m²). The work functions of 41 faces, nearly all of elements, were 0.31 eV off, and 0.11 eV too low on average. Works between other compounds, and the distance, are unchecked. About a fifth of the library was added after this comparison: most of its magnets, ordered alloys and semimetals, every crystal of over 24 atoms, and those with Pr, Nd or a noble gas.", "properties": {"work of separation": {"bar": "missed, with an error in a change of 1.18 J/m², against a bar of 0.45 and 1.44 for predicting no change", "least_change_taken_as_resolved": "1.45 J/m²"}, "contact potential": {"bar": "missed, with an error in a change of 0.41 eV, against a bar of 0.30 and 0.82 for predicting no change", "least_change_taken_as_resolved": "0.45 eV"}}}, "warnings": ["r²SCAN makes chromium's moments several times too large, and its real order is a spin-density wave, so these values needn't be real chromium's.", "Chromium's calculated lattice constant is 2.3% over the measured one, so the strains aren't real chromium's.", "Nothing tests how far the two crystals would react in time, or whether this interface could be grown. Other faces, endings or oxygen contents can give very different values."], "substrate": {"formula": "NiSb2", "space_group": "Pnnm", "lattice_lengths_A": [5.172, 6.294, 3.848], "face": "(101)", "cells_in_the_ending": 1, "outer_planes_before_relaxing": "Sb₂, Ni₂ at 0.7 Å, Sb₂ at 1.4 Å", "on_the_relaxed_bare_face": "each element's outermost atom lies at a depth of 0.0 Å for Sb and 0.7 Å for Ni", "bare_work_function_eV": 4.72}, "film": {"formula": "Cr", "space_group": "Im-3m", "lattice_lengths_A": [2.951, 2.951, 2.951], "face": "(100)", "cells_in_the_ending": 1, "outer_planes_before_relaxing": "Cr, Cr at 1.5 Å, Cr at 3.0 Å", "space_group_note": "The group is that without the spins. The cell was relaxed in a magnetic order of lower symmetry.", "note": "The lattice lengths are the unstrained crystal's, and the bare levels the strained film's.", "bare_work_function_eV": 3.82}, "fit": "5 cells of Cr(100) on 1 of NiSb₂(101), with [02-1] along [010], in 40.6 Å² and 64 atoms; the film is strained by −2.3% and −4.6% in the plane and +3.8% along its normal", "values": {"work_of_separation_J_per_m2": 2.27, "shortest_distance_across_A": 2.6, "contact_potential_eV": -0.9}, "standard_errors": {}, "definitions": {"work_of_separation_J_per_m2": "The energy to part the interface into two relaxed slabs, with the film still strained.", "shortest_distance_across_A": "The shortest distance between an atom of the substrate and one of the film.", "contact_potential_eV": "The film's work function less the substrate's, on the bare faces that join."}, "search": ["the learned potential PET-MAD, with D3's dispersion, relaxed 32 placings, and has a work of separation of 3.03 J/m² for this one", "NiSb₂ ends, before relaxing and in one cell of its face, in Sb₂, Ni₂ at 0.7 Å, Sb₂ at 1.4 Å", "Cr ends, before relaxing and in one cell of its face, in Cr, Cr at 1.5 Å, Cr at 3.0 Å", "the potential has no spin, and was given V in place of Cr", "in the search, magnetic Cr kept its bulk's structure throughout"], "other_endings": [], "bonding": "shortest distance across 2.60 Å (Cr–Ni, the film's atom first); contacts within 1.17 times their covalent radii and 0.7 Å of both atoms' shortest: Cr–Ni 9.9 per nm² at 2.60–3.07 Å, Cr–Sb 27.1 per nm² at 2.70–3.24 Å", "magnetism": ["bulk Cr is antiferromagnetic, with 2.7 µB on Cr, which came lowest from 3 collinear starts in VASP's r²SCAN before it was relaxed, by 293 meV for each magnetic atom; longer and non-collinear orders weren't tried, and the real crystal's may differ", "in our DFT code's spheres, which differ from VASP's, its magnetic atoms nearest the interface have 2.6 to 3.0 µB on Cr, against 3.2 µB on Cr at the bare face; inside the slab they have 2.3 µB on Cr", "Cr's cells are counted as magnetic ones, and its slab's moments needn't cancel", "with spins started as in the bulk, the joined cell has −1.6 µB, and its parts −0.1"], "moments_of_the_structures_atoms_bohr_magnetons": [-0.0, 0.0, 0.0, -0.0, -0.0, -0.0, 0.0, 0.0, 0.01, 0.01, 0.01, 0.0, 0.0, -0.0, 0.07, 0.03, -0.0, -0.0, 0.01, 0.01, 0.07, 0.09, -0.03, -0.03, -3.21, 2.55, -2.37, 2.31, -2.27, 2.27, -2.41, 2.97, -3.21, 2.55, -2.37, 2.32, -2.27, 2.27, -2.33, 2.94, -3.22, 2.55, -2.37, 2.32, -2.25, 2.28, -2.35, 2.83, -3.21, 2.55, -2.37, 2.31, -2.26, 2.27, -2.36, 2.88, -3.22, 2.55, -2.37, 2.32, -2.25, 2.28, -2.36, 2.65], "structure": {"cell_A": [[6.294, 0.0, 0.0], [0.0, 6.446, 0.0], [0.0, 0.0, 35.84]], "symbols": "Sb Sb Ni Ni Sb Sb Sb Sb Ni Ni Sb Sb Sb Sb Ni Ni Sb Sb Sb Sb Ni Ni Sb Sb Cr Cr Cr Cr Cr Cr Cr Cr Cr Cr Cr Cr Cr Cr Cr Cr Cr Cr Cr Cr Cr Cr Cr Cr Cr Cr Cr Cr Cr Cr Cr Cr Cr Cr Cr Cr Cr Cr Cr Cr", "substrate_atoms": 24, "positions_from_the_learned_potential_A": [[2.21, 5.51, 6.51], [0.94, 2.29, 6.5], [0.05, 0.08, 7.3], [3.09, 3.31, 7.3], [4.01, 0.98, 7.68], [5.43, 4.2, 7.68], [2.24, 3.59, 9.58], [0.9, 0.37, 9.57], [6.27, 4.51, 10.16], [3.16, 1.29, 10.16], [4.03, 5.44, 10.86], [5.41, 2.21, 10.86], [2.31, 1.39, 12.6], [0.9, 4.6, 12.55], [0.04, 2.32, 13.24], [3.14, 5.51, 13.28], [4.09, 3.24, 13.91], [5.42, 0.03, 13.75], [2.11, 5.57, 15.76], [0.91, 2.48, 15.78], [6.26, 0.23, 16.17], [2.78, 3.48, 17.19], [3.97, 1.14, 16.65], [5.21, 4.49, 16.67], [1.45, 6.03, 29.34], [2.08, 1.52, 27.81], [1.45, 6.03, 26.27], [2.08, 1.52, 24.74], [1.45, 6.03, 23.21], [2.08, 1.52, 21.68], [1.45, 6.03, 20.15], [2.08, 1.52, 18.62], [2.71, 3.45, 29.34], [3.34, 5.39, 27.81], [2.71, 3.45, 26.27], [3.34, 5.39, 24.74], [2.71, 3.45, 23.21], [3.34, 5.39, 21.68], [2.71, 3.45, 20.15], [3.34, 5.39, 18.62], [5.23, 4.74, 29.34], [5.86, 0.23, 27.81], [5.23, 4.74, 26.27], [5.86, 0.23, 24.74], [5.23, 4.74, 23.21], [5.86, 0.23, 21.68], [5.23, 4.74, 20.15], [5.86, 0.23, 18.62], [0.19, 2.16, 29.34], [0.82, 4.1, 27.81], [0.19, 2.16, 26.27], [0.82, 4.1, 24.74], [0.19, 2.16, 23.21], [0.82, 4.1, 21.68], [0.19, 2.16, 20.15], [0.82, 4.1, 18.62], [3.97, 0.87, 29.34], [4.6, 2.81, 27.81], [3.97, 0.87, 26.27], [4.6, 2.81, 24.74], [3.97, 0.87, 23.21], [4.6, 2.81, 21.68], [3.97, 0.87, 20.15], [4.6, 2.81, 18.62]], "relaxed_positions_A": [[2.21, 5.51, 6.51], [0.94, 2.29, 6.5], [0.05, 0.08, 7.3], [3.09, 3.31, 7.3], [4.01, 0.98, 7.68], [5.43, 4.2, 7.68], [2.24, 3.59, 9.58], [0.9, 0.37, 9.57], [6.27, 4.51, 10.16], [3.16, 1.29, 10.16], [4.03, 5.44, 10.86], [5.41, 2.21, 10.86], [2.29, 1.35, 12.62], [0.89, 4.55, 12.57], [0.02, 2.27, 13.29], [3.15, 5.47, 13.25], [4.04, 3.18, 13.99], [5.41, -0.04, 13.81], [2.24, 5.53, 15.7], [0.97, 2.34, 15.86], [6.31, 0.07, 16.15], [3.15, 3.31, 16.5], [4.11, 0.98, 16.81], [5.4, 4.35, 16.86], [1.57, 5.87, 29.3], [2.2, 1.35, 27.77], [1.57, 5.87, 26.24], [2.2, 1.35, 24.71], [1.57, 5.87, 23.23], [2.2, 1.35, 21.73], [1.57, 5.86, 20.23], [2.15, 1.39, 18.68], [2.83, 3.29, 29.3], [3.46, 5.22, 27.77], [2.83, 3.29, 26.24], [3.46, 5.22, 24.71], [2.83, 3.29, 23.23], [3.46, 5.22, 21.72], [2.83, 3.28, 20.26], [3.4, 5.2, 18.65], [5.35, 4.58, 29.3], [5.98, 0.06, 27.77], [5.35, 4.58, 26.24], [5.98, 0.06, 24.71], [5.35, 4.58, 23.22], [5.97, 0.06, 21.73], [5.35, 4.58, 20.21], [6.02, 0.06, 18.74], [0.31, 2.0, 29.3], [0.94, 3.93, 27.77], [0.31, 2.0, 26.24], [0.94, 3.93, 24.71], [0.31, 2.0, 23.23], [0.94, 3.93, 21.73], [0.31, 2.0, 20.25], [1.02, 3.89, 18.7], [4.09, 0.71, 29.3], [4.72, 2.64, 27.77], [4.09, 0.71, 26.24], [4.72, 2.64, 24.71], [4.09, 0.71, 23.22], [4.72, 2.64, 21.75], [4.08, 0.7, 20.21], [4.69, 2.66, 18.84]], "largest_force_eV_per_A": 0.054}, "run_times": ["structure search with the learned potential PET-MAD and D3 (64 atoms): 79 s on 16 vCPUs (AMD EPYC).", "r²SCAN+rVV10 relaxation of a slab in our DFT code, 3 runs (24 to 64 atoms): 42 to 1,870 s each on 16 vCPUs (AMD EPYC, Intel Xeon).", "r²SCAN+rVV10 single point of a slab in our DFT code, 3 runs (24 to 64 atoms): 46 to 358 s each on 16 vCPUs (AMD EPYC, Intel Xeon)."]}